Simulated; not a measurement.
{"formula": "RbTmHgTe3", "space_group": "Cmcm", "property": "effective masses", "method": {"name": "r²SCAN+rVV10 without spin–orbit coupling or phonons, as the bare bands' conductivity masses, averaged over each edge's carriers at 300 K", "program": "Our DFT code and BoltzTraP2 26.3.1", "known_error": "We have no test with 4f electrons in the core, and in our tests against HSE06 with spin–orbit coupling, r²SCAN's mean masses were 8% off for the electrons of 12 semiconductors and 13% off for the holes of nine, which were mostly too light."}, "notes": ["A carrier's mass is the harmonic mean over directions.", "The distance to the next band is the least at one k-point, among the states within 0.1 eV of the edge.", "Spin–orbit coupling on its heavy atoms can change the masses markedly.", "Real 4f levels, which are left out, can lie within the gap, and then take the place of a band edge.", "The remaining notes are on the crystal's structure and ground state.", "Tm is calculated as trivalent, with its 4f electrons held in the core, so their moment and levels are left out. Its PAW file is pslibrary's, regenerated with an added f projector that was set by agreement with VASP.", "Tm's empty 4f level may really lie below the conduction band, and narrow the gap.", "The gap in r²SCAN+rVV10 is typically 20 to 30% too narrow, by our tests.", "With spin–orbit coupling a gap in r²SCAN+rVV10 is usually too narrow, so it needn't be nearer the real one than the gap without.", "The ground state's values with spin–orbit coupling are our DFT code's without it, plus the changes that VASP finds in r²SCAN, since our DFT code can't add it with our PAW files that hold 4f electrons in the core."], "caution": "The crystal's structure or ground state is in some doubt; see the notes after the results.", "structure": {"cell": {"a": 4.424, "b": 15.982, "c": 11.626}, "sites": [["Rb", "4c", 0, 0.2458, 0.25], ["Tm", "4a", 0, 0, 0], ["Hg", "4c", 0, 0.5446, 0.25], ["Te", "4c", 0, 0.9297, 0.25], ["Te", "8f", 0, 0.3701, 0.5421]], "relaxed_in": "r²SCAN+rVV10", "starting_structure": "a calculated one from the Alexandria database"}, "values": {"electron_mass_mₑ": 0.35, "electron_masses_by_direction_mₑ": {"along a": 0.19, "along c": 0.45, "along b": 0.92}, "electron_density_of_states_mass_mₑ": 0.41, "effective_density_of_conduction_states_at_300_K_per_cm3": 6.7e+18, "conduction_bottom_at": "Γ", "distance_to_the_next_conduction_band_eV": 0.44, "hole_mass_mₑ": 0.41, "hole_masses_by_direction_mₑ": {"along a": 0.17, "along c": 0.97, "along b": 2.2}, "hole_density_of_states_mass_mₑ": 0.64, "effective_density_of_valence_states_at_300_K_per_cm3": 1.3e+19, "valence_top_at": "Γ", "distance_to_the_next_valence_band_eV": 0.11}, "ground_state": {"method": "r²SCAN+rVV10", "program": "our DFT code", "energy_above_hull_meV_per_atom": 0, "magnetic_order_without_4f_moments": "none"}, "notes_on_the_results": {"notes": ["The remaining notes are on the crystal's structure and ground state.", "The ground state's band edges weren't searched for again with spin–orbit coupling, so its gap with that may be too wide."]}, "run_times": {"this_property": ["Our DFT code, r²SCAN+rVV10 single point with band energies, 6 runs (12 atoms, 24 k-points): from 9 s (bands at 34 k-points) to 41 s (bands at 320 k-points) on 16 vCPUs, summing to 2.5 min.", "BoltzTraP2, band interpolation and Boltzmann transport (12 atoms, 5 bands, 628 irreducible k-points): 10 s on 4 vCPUs (AMD EPYC).", "Together these used 41 vCPU-minutes."]}}